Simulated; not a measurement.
{"material": "amorphous Zr₅₀Hf₃₆Mg₁₄ oxide", "family": "amorphous high-κ oxides", "design": {"base": "Zr", "second": "Mg", "second_percent": 14, "third": "Hf", "third_percent": 36, "fourth": null, "fourth_percent": 0, "nitrogen": 0}, "nominal_atomic_percent": {"Hf": 12.59, "Mg": 4.9, "O": 65.03, "Zr": 17.48}, "method": "The learned potential PET-MAD-S 1.6 cooled 6 melts of about 102 atoms (starting temperature 3800 to 4500 K) at 84 to 99 K/ps, with its pressure corrected to DFT's, to 45% of their starting temperature, and then to 300 K in a few ps. r²SCAN+rVV10 then relaxed each glass's atoms and volume at 0 K. Springs kept the hot anions from pairing. So fast a quench leaves more disorder than a real glass has, and the composition may really crystallise or unmix. VASP then calculated the cells in r²SCAN+rVV10 at one k-point, without spin. A cell counts as relaxed if no force is over 0.15 eV/Å. A learned potential proposes how the ions follow a strain or a field, and directions in which it slides are pinned. That can leave one cell's modulus a fifth too high. The moduli are Voigt's averages, an upper bound. Neighbours are counted within 1.32 times the cation's usual distance to its three nearest anions, and their means are over the cations. The mean bond length averages each kind of bond's median. The formation energy is from the elements' crystals and molecules, whose runs had their own cutoff and k-meshes, with no correction. The electrons' responses are plain r²SCAN's. The spectrum is of independent electrons on a finer mesh, with the empty bands raised by HSE06's shift. Tauc's line is fitted where α is 30,000 to 200,000 per cm, and no gap is given where it ends well below the cells' lowest transitions. The index is at 633 nm, from ε∞ in a finite field, with that spectrum's dispersion.", "check_against_measurements": {"summary": "Against measurements on dense films and bulk glasses of oxides and oxynitrides, this method's mean error, and its root-mean-square error in a change, were: density 1% low and 5% (45 cases); Young's modulus 18% low and 21% (29 cases); index 1% high and 3% (34 cases); dielectric constant κ 3% low and 37% (76 cases); Tauc gap 13% low and 23% (31 cases, and 1 with no value). Over amorphous materials of all sorts, they were 1% high and 2% for 50 bond lengths, and 1% high and 13% for 53 coordination numbers. No formation energy or thermal conductivity was compared.", "properties": {"density": {"bar": "met", "least_change_taken_as_resolved": "12%"}, "Young's modulus": {"bar": "missed, with an error in a change of 21% (23% among films), against a bar of 11% and 64% for predicting no change", "least_change_taken_as_resolved": "26%"}, "refractive index": {"bar": "missed, with an error in a change of 4.1% among films, against a bar of 3.5% and 19% for predicting no change", "least_change_taken_as_resolved": "7%"}, "dielectric constant κ": {"bar": "missed, with an error in a change of 37% (45% among films), against a bar of 15% and 90% for predicting no change", "least_change_taken_as_resolved": "57%"}, "Tauc gap": {"bar": "missed, with an error in a change of 23%, against a bar of 9% and 39% for predicting no change", "least_change_taken_as_resolved": "26%"}, "mean bond length": {"bar": "missed, with an error in a change of 2.7% among films, against a bar of 2% and 22% for predicting no change", "least_change_taken_as_resolved": "4%"}, "mean coordination number": {"bar": "missed, with an error in a change of 13% (15% among films), against a bar of 10% and 69% for predicting no change", "least_change_taken_as_resolved": "17%"}}}, "known_limit": "In the comparison with measurements, five of nine films with much La or Zr had a calculated κ of 1.6 to 1.8 times the measured one, though two of LaLuO₃ had a third too little. So a rise in κ that comes from adding either may not be real.", "density_g_per_cm3": {"mean": 6.711, "standard_error": 0.067, "cells": 6}, "youngs_modulus_gpa": {"mean": 137.171, "standard_error": 7.585, "cells": 6}, "refractive_index": {"mean": 2.109, "standard_error": 0.009, "cells": 4}, "static_dielectric_constant": {"mean": 20.496, "standard_error": 1.357, "cells": 4}, "tauc_gap_ev": {"mean": 5.21, "standard_error": 0.055, "cells": 4}, "mean_coordination": {"mean": 6.215, "standard_error": 0.038, "cells": 6}, "mean_bond_length_angstrom": {"mean": 2.108, "standard_error": 0.005, "cells": 6}, "formation_energy_ev_per_atom": {"mean": -3.608, "standard_error": 0.008, "cells": 6}, "reuss_lower_bound_on_youngs_modulus_gpa": 118.028, "neighbours": {"Hf": {"O": {"number": 6.351, "median_distance_angstrom": 2.105}}, "Mg": {"O": {"number": 5.2, "median_distance_angstrom": 2.038}}, "O": {"Hf": {"number": 1.229, "median_distance_angstrom": 2.105}, "Mg": {"number": 0.392, "median_distance_angstrom": 2.038}, "Zr": {"number": 1.721, "median_distance_angstrom": 2.125}}, "Zr": {"O": {"number": 6.402, "median_distance_angstrom": 2.125}}}, "spectrum": {"note": "Near and below the gap it includes the defect states that so fast a quench leaves.", "photon_energy_ev": [4.2, 4.7, 5.2, 5.7, 6.2, 6.7, 7.2, 7.7, 8.2], "epsilon_2": [0.0, 0.0, 0.029, 0.4, 1.411, 2.93, 4.276, 5.243, 5.553]}, "notes_on_the_results": {"remarks": ["HSE06's highest filled and lowest empty levels at Γ, which may be a defect's, lie 4.91, 5.13, 5.40, 5.20 eV apart in the cells. It puts the six levels on each side of the gap 1.13 eV further apart, on average, than r²SCAN does.", "Tauc's line is fitted to the cells' mean r²SCAN spectrum of independent electrons, raised by that much, where α is 30,000 to 200,000 cm⁻¹. α first reaches 10,000 cm⁻¹ at 5.40 eV and 100,000 cm⁻¹ at 6.00 eV.", "The cells' own indices are 2.136, 2.097, 2.095, 2.108, and those cells' mean density is 6.780 g/cm³."]}, "run_times": ["melt and quench on the learned potential PET-MAD-S 1.6 (with VASP's single points, to correct its pressure), 6 runs (97 to 103 atoms): 4,065 to 4,497 s each on 4 vCPUs (Intel Xeon).", "r²SCAN+rVV10 relaxation in VASP, 6 runs (97 to 103 atoms): 398 to 1,044 s each on 16 vCPUs (AMD EPYC).", "r²SCAN response to a field in VASP, 4 runs (103 atoms): 1,711 to 2,436 s each on 16 vCPUs (AMD EPYC, Intel Xeon).", "r²SCAN+rVV10 force constants in VASP, 4 runs (103 atoms): 498 to 1,680 s each on 16 vCPUs (AMD EPYC, Intel Xeon).", "r²SCAN+rVV10 elastic constants in VASP, 6 runs (97 to 103 atoms): 807 to 1,275 s each on 16 vCPUs (AMD EPYC).", "HSE06 levels in VASP, 4 runs (103 atoms): 176 to 330 s each on 16 vCPUs (AMD EPYC, Intel Xeon).", "r²SCAN optical spectrum in VASP, 4 runs (103 atoms): 882 to 1,161 s each on 16 vCPUs (AMD EPYC)."]}